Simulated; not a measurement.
{"formula": "IrF3", "space_group": "R-3c", "property": "point defect", "of": {"defect": "Ir vacancy"}, "method": {"name": "HSE06 supercell at one k-point, with the atoms held where r²SCAN left them after a search in PBEsol, and corrected for its size", "program": "VASP 6.6.1, with our DFT code for the band gap and the permittivities, and pydefect 0.10.1 for the correction"}, "notes": ["Charges from +1 to −3 were calculated, in a supercell of 64 atoms whose images lie 9.9 Å apart. There, at one mean-value k-point, away from Γ, VASP relaxed 28 defect structures with PBEsol, and then, with r²SCAN, the best at each charge that the defect held. A relaxation stops, often at its first step in the second functional, once it is predicted to gain under 4 meV more in the first or 8 meV in the second, and that gain is counted. One that runs out of steps may have up to 50 meV left. The size correction (after Kumagai and Oba) uses a static permittivity of 5.6 to 6.2 by axis.", "The remaining notes are on the crystal's structure and ground state.", "In our tests on compounds of Rh, Ir, Pd, Pt or Au with oxygen or a halogen, the gap in r²SCAN was typically 30 to 50% narrower than HSE06's, which may itself be too wide."], "caution": "Some of these results are doubtful; see the notes after them.", "values": {"stable_charges": null, "transition_levels": null}, "structure": {"cell": {"a": 4.94, "c": 13.723}, "sites": [["Ir", "6b", 0, 0, 0], ["F", "18e", 0.3301, 0, 0.25]], "relaxed_in": "r²SCAN", "starting_structure": "a measured one from the Crystallography Open Database"}, "ground_state": {"method": "r²SCAN", "program": "our DFT code", "energy_above_hull_meV_per_atom": 0, "magnetic_order": "none"}, "notes_on_the_results": {"notes": ["VASP then ran HSE06 on six of the defect's structures and on the perfect cell, with the atoms held. Those are the states that were stable in r²SCAN or might become so, and the hybrid hasn't tested any other charge. The valence-band top is the perfect cell's highest level, moved by r²SCAN's step from its k-point to the true top, and the gap of 3.2 eV is HSE06's by our DFT code. These values leave out spin–orbit coupling, which narrows the ground state's gap by 0.08 eV.", "Its levels in HSE06 aren't settled, since not every run finished soundly.", "Counting from the valence-band top, the study from r²SCAN's energies, in the same gap, has (+1/−1) at 1.05 eV; (−1/−2) at 1.95 eV; (−2/−3) at 2.41 eV. Not all of that study's levels are settled.", "These further numbers aren't settled. By HSE06's own states, at −2 and −3, (−2/−3) lies 1.41 eV below the conduction-band bottom."], "on_the_method": {"known_error": "This sort of defect wasn't checked systematically, but donors' levels deeper than 0.1 eV were 0.3 eV from measured ones on average, and anion vacancies' 0.5 eV."}}, "run_times": {"this_property": ["Our DFT code, r²SCAN single point (8 atoms, 100 k-points): 5 s on 4 vCPUs (AMD EPYC).", "Our DFT code, HSE06 single point with band energies (8 atoms, 100 k-points, bands at 1 k-point): 19 s on 16 vCPUs (AMD EPYC).", "Our DFT code, r²SCAN single point with band energies (8 atoms, 6×6×6 k-mesh, bands at 4 k-points): 7 s on 4 vCPUs (AMD EPYC).", "Our DFT code, r²SCAN DFPT Γ-point phonons, permittivity and Born charges with their ground state (8 atoms, 196 k-points, further k-points of its own for the field's response): 24 s on 16 vCPUs (Intel Xeon).", "pydefect, finite-size charge corrections, 37 runs: 2 to 4 s each on 4 vCPUs (AMD EPYC), summing to 90 s.", "Its runs, timed or not, include those on the perfect crystal, and the semilocal search for the defect's structures."]}}